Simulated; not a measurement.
{"formula": "MgCd3Te4", "space_group": "P-43m", "property": "point defect", "of": {"defect": "Mg on Cd's site"}, "method": {"name": "r²SCAN+rVV10 supercell at one k-point, searched from several starting structures in PBEsol, corrected for its size, and set against HSE06's band edges", "program": "VASP 6.6.1, with our DFT code for the band edges and the permittivity, and pydefect 0.10.1 for the correction", "known_error": "This sort of defect wasn't checked systematically, but donors' levels deeper than 0.1 eV were 0.4 eV from measured ones on average, and anion vacancies' 0.6 eV; formation energies were 0.5 eV off for Schottky and Frenkel pairs, nearly all in halides, and a like calculation of neutral oxygen vacancies was 0.8 eV off."}, "notes": ["Charges from +2 to −2 were calculated, in a supercell of 48 atoms whose images lie 11.3 Å apart. There, at one mean-value k-point, away from Γ, VASP relaxed 14 defect structures with PBEsol, and then, with r²SCAN+rVV10, the best at each charge that the defect held. A relaxation stops, often at its first step in the second functional, once it is predicted to gain under 4 meV more in the first or 8 meV in the second, and that gain is counted. One that runs out of steps may have up to 50 meV left. The size correction (after Kumagai and Oba) uses a static permittivity of 9.5.", "An electron that might trap itself beside it wasn't sought. Places off the site weren't searched at a charge of 0, and so small an ion may lie lower at one. Only the nearest neighbours are listed, so longer bonds may be left out.", "The remaining notes are on the crystal's structure and ground state.", "The gap in r²SCAN+rVV10 is typically 20 to 30% too narrow, by our tests.", "With spin–orbit coupling a gap in r²SCAN+rVV10 is usually too narrow, so it needn't be nearer the real one than the gap without."], "caution": "Some of these results are doubtful; see the notes after them.", "values": {"host_band_gap_eV": 2.0, "stable_charges": [0], "transition_levels": [], "formation_energy_with_fermi_level_at_valence_band_top_eV": {"0": 0.01}, "formation_energy_with_fermi_level_in_mid_gap_eV": 0.01, "growth_for_these_energies": {"favours_the_defect": "most", "chemical_potentials_from_elements_at_0_K_eV": {"Mg": -1.02, "Cd": 0.0}, "in_equilibrium_with": ["solid MgTe from the Materials Project"]}}, "structure": {"cell": {"a": 6.496}, "sites": [["Mg", "1a", 0, 0, 0], ["Cd", "3c", 0, 0.5, 0.5], ["Te", "4e", 0.2472, 0.2472, 0.2472]], "relaxed_in": "r²SCAN+rVV10", "starting_structure": "an ordered model of a disordered alloy, made by putting other elements into a structure from the Materials Project or the Crystallography Open Database and relaxing it with the learned potential PET-OMat"}, "ground_state": {"method": "r²SCAN+rVV10", "program": "our DFT code", "energy_above_hull_meV_per_atom": 2, "magnetic_order": "none"}, "repeats": [{"of": "the study of a defect", "report": ["With r²SCAN+rVV10, our DFT code recomputed the charge states that are stable or nearly so, on VASP's structures, with its own PAW files and elemental energies. The conditions of growth, the permittivity and HSE06's shift of the band edges weren't recomputed. Our DFT code's orbitals weren't examined, so VASP's runs decide which states count, and which of them move with a band edge. VASP's values are in brackets. Counting from the valence-band top, it has no level in the gap. The defect's formation energy in mid-gap is 0.01 eV (0.00 eV).", "VASP finds no donor level, and the states that our DFT code repeated give none. VASP finds no acceptor level, and the states that our DFT code repeated give none."], "run_times": {"this_calculation": ["Our DFT code, r²SCAN+rVV10 single point, 2 runs (48 atoms, 1 k-point): 15 to 29 s each on 4 vCPUs (AMD EPYC).", "Our DFT code, r²SCAN+rVV10 single point with band energies, 2 runs (8 atoms, 5×5×5 k-mesh): 7 s (bands at 4 k-points) and 10 s (bands at 26 k-points) on 4 vCPUs (AMD EPYC).", "Together these used 4.1 vCPU-minutes."]}}], "notes_on_the_results": {"notes": ["Aligned by the mean electrostatic potential, HSE06's valence-band top lies 0.23 eV below r²SCAN+rVV10's, and its conduction-band bottom 0.15 eV above r²SCAN+rVV10's, whose gap is 1.61 eV with the supercell's settings. These values leave out spin–orbit coupling, which narrows the ground state's gap by 0.26 eV. Unless it is said below, a deep level stays put while those edges move, so its depth changes by that edge's shift.", "The defect is neutral at every Fermi level, with no level in the gap.", "At a charge of 0, it has 4 Te at 2.80 Å, where Cd had 4 Te at 2.82 Å.", "These energies put the crystal 2 meV per atom above its competing phases of other formulas, which is within the functional's error, so it is taken as level with them, which narrows the chemical potentials' range or fixes them.", "With the Fermi level at the valence-band top, the formation energy is 1.23 eV at a charge of +2. By these runs that charge is never stable, and in a larger cell the defect may not keep it."]}, "run_times": {"this_property": ["Our DFT code, r²SCAN single point, 2 runs (8 atoms): 6 s (32 k-points) and 10 s (128 k-points) on 4 vCPUs (AMD EPYC).", "Our DFT code, r²SCAN single point with band energies, 3 runs (8 atoms): from 8 s (32 k-points, bands at 8 k-points) to 9 s (32 k-points, bands at 19 k-points) on 4 vCPUs (AMD EPYC), summing to 25 s.", "Our DFT code, HSE06 single point with band energies (8 atoms, 32 k-points, bands at 1 k-point): 18 s on 16 vCPUs (AMD EPYC).", "Our DFT code, r²SCAN DFPT Γ-point phonons, permittivity and Born charges with their ground state (8 atoms, 54 k-points, 54-point k-mesh for the density and further k-points of its own for the field's response): 40 s on 16 vCPUs (AMD EPYC).", "pydefect, finite-size charge corrections, 14 runs: 2 s each on 4 vCPUs (Intel Xeon), summing to 28 s.", "Its runs, timed or not, include those on the perfect crystal, and any on an element, but not those behind its hull of competing phases."]}}